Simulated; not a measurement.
{"material": "amorphous SiO₂/largely crystalline HfO₂ with an oxide layer of 75% Gd and 25% In", "family": "dipole layers between amorphous silica and largely crystalline hafnia", "design": {"dopant": "Gd", "codopant": "In", "share": 25}, "added_cations_1e14_per_cm2": {"Gd": 5.44, "In": 1.81}, "method": "Learned potentials made this structure. NEP89 quenched the two films, and PET-MAD relaxed them, and then, with every mass set to 25 u, melted the middle of the stack at 5000 K, held it at 3200 K for 4.5 ps, cooled it to 1400 K in 9 ps and then to 100 K, and relaxed it. r²SCAN in VASP at 420 eV (PAW, Γ point, dipole correction) then relaxed it for up to 12 steps, towards 0.12 eV/Å. Atoms tagged 0 stayed where the potentials put them, and those tagged 2 moved as one body. A threshold shift is the vacuum step of a blank, which is the same stack with a layer of HfO₂, less this stack's. The learned potential is poor for open 4f shells, so it melted Y in place of Gd, and only the DFT relaxation tells the two apart. There Gd is trivalent, with its 4f electrons held in the core, so their levels are left out of the gap. Our DFT code has no PAW file of Eu, Gd or Yb with 4f in the core, so VASP calculated these cells. The undoped ones are our DFT code's.", "check_against_measurements": "This method missed its check: for six elements, differences between mean shifts were 0.32 V off, where 0.25 was allowed and predicting no change gives 0.44. That supports a large change's direction, and not its size. The other quantities are unchecked. Measured with Gd alone, in other stacks: about −0.35 V from a cap of unknown dose, though +0.11 V without the gate's silicon overlayer (Caraveo-Frescas et al., Applied Physics Letters, 2012). No measured shift was compared for In.", "limits": "There is no silicon channel, gate metal or fixed charge, and the layer was put at the interface by hand. The potentials have no explicit long-range electrostatics. PET-MAD's energies favour large dipoles more than r²SCAN's do, so it probably exaggerates differences between layers. The slab's free faces can set its gap. The melt's height is fixed by an assumed volume for each oxide, which the added thickness mostly repeats.", "note": "This is one small glass. Its step scatters from glass to glass by 0.6 to 1.2 V, depending on the layer, so only the mean of many is a prediction. A state's shares are of its weight inside VASP's PAW spheres, and another division would give other shares.", "zero_of_the_shifts": "The blank only adds HfO₂ to HfO₂, which should shift nothing, yet its vacuum step lies 0.26 ± 0.05 V from that of the stack with no layer, for an unknown cause. So the zero of these shifts is unsure by about that much, and those from the blank were mostly more negative than the measured ones.", "threshold_shift_of_all_cells_V": {"mean": -0.324, "standard_error": 0.075, "cells": 127, "mean_from_the_stack_with_no_layer": -0.064}, "r2SCAN": {"vacuum_step_hafnia_less_silica_eV": -0.598, "slab_gap_eV": 3.554, "highest_filled_state_shares": {"O": 0.94, "Si": 0.0, "Hf": 0.05, "Gd": 0.0, "In": 0.0}, "lowest_empty_state_shares": {"O": 0.33, "Si": 0.02, "Hf": 0.2, "Gd": 0.07, "In": 0.38}, "threshold_shift_V": -0.99, "largest_force_left_eV_per_angstrom": 0.374, "dopants": {"Gd": {"effective_coordination_number": 5.24, "oxygen_bond_angstrom": 2.292, "share_of_its_oxygens_on_Si": 0.47, "share_of_its_oxygens_on_Hf": 0.6}, "In": {"effective_coordination_number": 5.27, "oxygen_bond_angstrom": 2.185, "share_of_its_oxygens_on_Si": 0.45, "share_of_its_oxygens_on_Hf": 0.73}}, "Si_O_Si_bridges": 40, "oxygens_on_one_Si": 16, "O_O_bonds": 0}, "structure_from_the_learned_potentials": {"cell_angstrom": [10.5, 10.5, 29.0], "elements": "O Si O O Si O O O O O O O Si Si O O Si Si O O Si O O O O O O Si Si O Si Si O Si Si Si O Si O O O Si Si O O O O O Si Si O O Si Si O O O O O O Si O O O O Si O O O O Si O O O O Hf O O Hf O O O O O O O Hf O O O O O O Hf O O O O Hf O O O Hf Hf O O Hf Hf O O O O O O O O Hf O Hf O Hf Hf O Hf O Hf O Hf O Hf Hf O Hf O O Hf O Hf Hf O O Hf O Hf O O O O O Gd Gd Gd Gd O In O O Gd In O O O O Gd", "tags": "11101010001001110000010010011111101100010101111100010010000101001011001012222211221111222121212211221211112221111112122212222121211121212221121111111111111111111111", "positions_angstrom": [[3.907, 5.203, 10.398], [2.742, 6.318, 10.948], [0.391, 0.977, 10.067], [10.174, 3.996, 5.148], [4.903, 0.515, 11.009], [6.128, 1.006, 5.626], [5.392, 1.595, 9.9], [4.032, 7.667, 8.249], [0.287, 7.834, 7.464], [8.171, 8.088, 7.813], [3.799, 1.141, 12.022], [9.475, 1.37, 5.539], [5.433, 10.312, 6.52], [2.834, 4.444, 9.379], [10.048, 8.88, 9.768], [9.02, 10.365, 11.627], [9.619, 8.668, 8.213], [2.504, 10.096, 6.781], [2.319, 4.42, 5.526], [2.261, 8.677, 5.979], [0.765, 8.012, 5.919], [6.866, 7.068, 9.845], [1.303, 0.606, 6.408], [10.314, 9.224, 5.308], [7.931, 6.654, 14.612], [5.412, 8.695, 6.202], [7.575, 3.194, 5.45], [8.56, 7.814, 13.569], [4.311, 8.583, 16.376], [2.672, 6.451, 12.556], [6.915, 6.67, 11.434], [7.801, 0.838, 11.292], [10.111, 3.729, 9.724], [4.936, 7.294, 6.945], [3.658, 1.415, 13.655], [0.752, 2.538, 10.349], [6.409, 2.52, 7.752], [6.594, 1.3, 8.813], [6.242, 6.45, 7.392], [2.185, 2.968, 9.716], [8.523, 5.543, 8.372], [10.444, 10.064, 10.853], [10.264, 0.127, 6.193], [7.924, 1.191, 9.696], [5.606, 6.976, 12.301], [1.654, 5.507, 9.938], [2.78, 2.762, 14.193], [7.402, 5.147, 11.518], [9.132, 2.937, 5.856], [0.816, 5.0, 5.78], [6.099, 10.469, 8.003], [2.682, 7.837, 10.366], [6.217, 2.586, 6.127], [9.75, 4.507, 8.245], [8.065, 9.203, 14.258], [9.269, 3.171, 7.46], [0.504, 5.069, 7.378], [4.152, 6.164, 6.068], [0.719, 6.55, 5.216], [4.384, 9.698, 10.231], [3.755, 4.588, 6.299], [0.53, 2.794, 11.928], [2.544, 9.824, 8.374], [3.454, 4.271, 7.863], [0.956, 9.639, 12.006], [7.463, 6.754, 8.385], [5.662, 7.819, 15.877], [7.919, 2.118, 12.272], [3.888, 0.28, 6.379], [4.923, 3.544, 5.8], [3.421, 8.777, 9.299], [9.679, 10.195, 7.655], [1.698, 3.643, 18.425], [2.764, 2.39, 21.832], [0.038, 2.382, 22.027], [4.168, 7.632, 22.322], [2.796, 0.633, 23.783], [8.048, 0.634, 23.784], [4.514, 5.85, 19.395], [9.093, 0.682, 20.264], [0.032, 5.878, 22.031], [8.042, 4.133, 23.798], [0.974, 4.886, 16.161], [6.697, 2.481, 15.9], [3.85, 8.248, 17.876], [1.442, 8.253, 19.262], [9.415, 4.129, 22.323], [2.792, 4.13, 23.793], [0.357, 0.627, 23.842], [9.839, 7.534, 16.427], [2.755, 5.876, 21.835], [6.8, 0.416, 18.992], [8.005, 5.876, 21.837], [8.229, 6.005, 19.663], [8.014, 2.392, 21.837], [0.038, 9.377, 22.023], [7.775, 7.852, 18.342], [4.491, 10.251, 16.503], [1.506, 2.381, 23.415], [8.044, 7.63, 23.788], [0.793, 10.022, 16.021], [5.603, 7.636, 23.852], [2.95, 4.014, 16.397], [5.947, 1.219, 17.209], [9.457, 1.452, 14.757], [8.867, 4.067, 20.002], [4.168, 4.133, 22.322], [6.756, 2.384, 23.419], [5.284, 9.381, 22.031], [9.509, 9.783, 18.179], [6.433, 5.59, 18.893], [4.485, 4.77, 15.297], [6.421, 2.845, 18.433], [4.167, 4.12, 20.226], [2.255, 0.329, 18.368], [0.353, 7.63, 23.847], [10.402, 4.036, 17.795], [5.608, 0.633, 23.845], [9.42, 7.628, 22.319], [5.601, 4.133, 23.851], [8.074, 9.541, 19.647], [4.174, 0.635, 22.318], [2.792, 7.629, 23.79], [6.752, 5.882, 23.423], [5.289, 2.385, 22.03], [9.759, 0.734, 16.608], [5.281, 5.884, 22.036], [10.308, 7.905, 18.334], [2.762, 9.38, 21.834], [7.977, 2.256, 19.624], [9.757, 5.823, 15.246], [10.008, 5.865, 18.643], [1.504, 9.377, 23.415], [3.243, 8.129, 15.183], [8.014, 9.38, 21.835], [2.466, 0.671, 16.446], [0.35, 4.128, 23.849], [9.425, 0.629, 22.317], [6.754, 9.381, 23.417], [9.324, 2.251, 18.008], [4.235, 7.65, 20.255], [1.5, 5.877, 23.419], [4.042, 0.497, 20.214], [3.101, 9.26, 19.54], [3.858, 2.282, 17.113], [3.887, 5.2, 17.682], [2.666, 0.269, 14.314], [8.14, 7.604, 12.044], [8.667, 4.76, 16.589], [1.412, 8.908, 13.959], [7.291, 0.963, 14.239], [9.028, 3.966, 11.896], [4.411, 6.546, 13.965], [1.027, 2.159, 16.29], [0.627, 2.645, 14.105], [5.141, 1.3, 14.213], [10.161, 7.476, 13.791], [3.067, 2.321, 19.524], [7.678, 8.362, 16.257], [6.369, 0.144, 11.744], [7.594, 0.101, 16.415], [9.925, 4.368, 13.84], [9.217, 7.749, 20.234], [6.407, 4.425, 16.737]]}, "structure_after_r2SCAN": {"cell_angstrom": [10.5, 10.5, 29.0], "elements": "O Si O O Si O O O O O O O Si Si O O Si Si O O Si O O O O O O Si Si O Si Si O Si Si Si O Si O O O Si Si O O O O O Si Si O O Si Si O O O O O O Si O O O O Si O O O O Si O O O O Hf O O Hf O O O O O O O Hf O O O O O O Hf O O O O Hf O O O Hf Hf O O Hf Hf O O O O O O O O Hf O Hf O Hf Hf O Hf O Hf O Hf O Hf Hf O Hf O O Hf O Hf Hf O O Hf O Hf O O O O O Gd Gd Gd Gd O In O O Gd In O O O O Gd", "tags": "11101010001001110000010010011111101100010101111100010010000101001011001012222211221111222121212211221211112221111112122212222121211121212221121111111111111111111111", "positions_angstrom": [[3.867, 5.197, 10.416], [2.691, 6.323, 10.91], [0.392, 0.932, 10.005], [10.174, 3.996, 5.148], [4.95, 0.44, 10.965], [6.128, 1.006, 5.626], [5.412, 1.578, 9.907], [4.032, 7.667, 8.249], [0.287, 7.834, 7.464], [8.171, 8.088, 7.813], [3.835, 1.049, 11.954], [9.475, 1.37, 5.539], [5.433, 10.312, 6.52], [2.82, 4.434, 9.367], [10.054, 8.838, 9.759], [9.032, 10.311, 11.582], [9.619, 8.668, 8.213], [2.504, 10.096, 6.781], [2.319, 4.42, 5.526], [2.261, 8.677, 5.979], [0.765, 8.012, 5.919], [6.844, 7.048, 9.825], [1.303, 0.606, 6.408], [10.314, 9.224, 5.308], [8.033, 6.242, 14.491], [5.412, 8.695, 6.202], [7.575, 3.194, 5.45], [8.692, 7.387, 13.457], [4.451, 8.233, 16.219], [2.611, 6.486, 12.522], [6.89, 6.484, 11.355], [7.846, 0.81, 11.217], [10.122, 3.709, 9.703], [4.936, 7.294, 6.945], [3.725, 1.155, 13.596], [0.746, 2.495, 10.297], [6.409, 2.52, 7.752], [6.594, 1.3, 8.813], [6.242, 6.45, 7.392], [2.18, 2.955, 9.681], [8.523, 5.543, 8.372], [10.464, 10.028, 10.817], [10.264, 0.127, 6.193], [7.956, 1.176, 9.634], [5.675, 7.006, 12.26], [1.627, 5.51, 9.886], [2.813, 2.466, 14.154], [7.144, 4.9, 11.359], [9.132, 2.937, 5.856], [0.816, 5.0, 5.78], [6.099, 10.469, 8.003], [2.647, 7.84, 10.34], [6.217, 2.586, 6.127], [9.75, 4.507, 8.245], [8.207, 8.799, 14.088], [9.269, 3.171, 7.46], [0.504, 5.069, 7.378], [4.152, 6.164, 6.068], [0.719, 6.55, 5.216], [4.44, 9.632, 10.182], [3.755, 4.588, 6.299], [0.536, 2.714, 11.871], [2.544, 9.824, 8.374], [3.454, 4.271, 7.863], [0.979, 9.589, 11.951], [7.463, 6.754, 8.385], [5.774, 7.456, 15.654], [7.95, 2.058, 12.222], [3.888, 0.28, 6.379], [4.923, 3.544, 5.8], [3.412, 8.766, 9.282], [9.679, 10.195, 7.655], [1.806, 3.282, 18.22], [2.94, 2.054, 21.561], [0.214, 2.046, 21.756], [4.344, 7.295, 22.051], [2.972, 0.297, 23.512], [8.224, 0.297, 23.512], [4.642, 5.539, 19.155], [9.216, 0.344, 20.019], [0.208, 5.542, 21.76], [8.218, 3.796, 23.527], [1.068, 4.52, 16.026], [6.873, 2.147, 15.726], [4.063, 7.813, 17.713], [1.658, 7.882, 19.036], [9.591, 3.792, 22.051], [2.968, 3.794, 23.522], [0.534, 0.291, 23.571], [9.949, 7.222, 16.265], [2.932, 5.54, 21.564], [6.962, 0.079, 18.738], [8.182, 5.54, 21.566], [8.378, 5.687, 19.393], [8.191, 2.056, 21.566], [0.215, 9.04, 21.752], [7.834, 7.501, 18.168], [4.617, 9.882, 16.36], [1.682, 2.045, 23.143], [8.221, 7.293, 23.516], [0.915, 9.633, 15.855], [5.78, 7.3, 23.581], [3.022, 3.644, 16.203], [6.061, 0.883, 16.985], [9.563, 1.045, 14.585], [9.054, 3.713, 19.665], [4.344, 3.796, 22.051], [6.933, 2.048, 23.148], [5.461, 9.045, 21.759], [9.637, 9.414, 17.976], [6.558, 5.24, 18.718], [4.561, 4.399, 15.09], [6.457, 2.474, 18.244], [4.338, 3.813, 19.992], [2.411, -0.061, 18.172], [0.53, 7.294, 23.576], [10.473, 3.671, 17.731], [5.784, 0.296, 23.574], [9.596, 7.291, 22.048], [5.777, 3.796, 23.58], [8.201, 9.195, 19.419], [4.35, 0.298, 22.047], [2.969, 7.293, 23.518], [6.928, 5.545, 23.151], [5.465, 2.049, 21.758], [9.891, 0.354, 16.433], [5.458, 5.548, 21.765], [10.511, 7.58, 18.151], [2.939, 9.044, 21.563], [8.073, 1.89, 19.382], [9.881, 5.463, 15.216], [10.199, 5.574, 18.453], [1.681, 9.041, 23.143], [3.349, 7.825, 15.062], [8.191, 9.044, 21.564], [2.557, 0.29, 16.26], [0.527, 3.792, 23.577], [9.601, 0.292, 22.046], [6.931, 9.045, 23.145], [9.406, 1.872, 17.797], [4.432, 7.329, 20.033], [1.677, 5.54, 23.147], [4.257, 0.135, 19.96], [3.298, 8.914, 19.323], [3.948, 1.917, 16.878], [4.042, 4.793, 17.472], [2.759, -0.054, 14.154], [8.326, 7.138, 11.914], [8.781, 4.443, 16.564], [1.536, 8.494, 13.747], [7.395, 0.582, 14.079], [8.969, 3.966, 11.863], [4.502, 6.234, 13.862], [1.096, 1.748, 16.157], [0.639, 2.326, 13.987], [5.198, 0.968, 14.155], [10.285, 7.034, 13.649], [3.287, 1.998, 19.264], [7.783, 8.008, 16.095], [6.43, 0.059, 11.657], [7.687, -0.273, 16.226], [9.894, 4.028, 13.827], [9.387, 7.426, 19.978], [6.467, 4.11, 16.57]]}, "run_times": ["melt and quench of 2 cells with the learned potential PET-MAD, 64 runs (164 atoms): 2,525 to 8,018 s each on 4 vCPUs (AMD EPYC, Intel Xeon).", "r²SCAN relaxation in VASP, 128 runs (164 atoms): 1,011 to 12,956 s each on 16 vCPUs (AMD EPYC, Intel Xeon).", "HSE06 single point in VASP, 4 runs (164 atoms): 1,352 to 2,880 s each on 16 vCPUs (AMD EPYC)."]}